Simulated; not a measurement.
{"formula": "Sr3Co2O6", "space_group": "C2", "property": "electric field gradients and quadrupole couplings", "method": {"name": "r²SCAN+U (U = 2.3 eV on Co)", "program": "dft", "known_error": "In our tests on 74 crystals, none a known magnet or with a U, 83 quadrupole couplings lay typically 10% from the measured ones, but small ones can be far off, and in four salts with nearly degenerate d orbitals Fe's Mössbauer splittings were mostly 1.6 to 3 times too large."}, "notes": ["The gradients are for atoms at rest. Vzz is the tensor's principal value of largest size. A coupling is the size of eQVzz/h, for the isotope's tabulated quadrupole moment Q (Stone, IAEA, INDC(NDS)-0833, 2021). A site's number counts its element's sites in the structure's order.", "The gradients are those of the magnetic state, whose order, uneven filling of the orbitals or slight distortion can give a site a gradient or an asymmetry that the structure's symmetry forbids. Where it makes a site's atoms differ, the largest is given. An NQR line leaves out the hyperfine field of that order, which would split it.", "The remaining notes are on the crystal's structure and ground state.", "The crystal's structure is within 0.1 Å of space group Immm.", "r²SCAN+U can choose the wrong magnetic order, or give one to a crystal that really has none.", "With a U, an order of the d orbitals can distort a crystal far more than it really does."], "caution": "Some of these results are doubtful; see the notes after them.", "structure": {"cell": {"a": 23.126, "b": 3.866, "c": 11.323, "beta": 119.22}, "sites": [["Sr", "2a", 0, 0, 0], ["Sr", "4c", 0.0007, 0.9996, 0.6847], ["Sr", "4c", 0.18, 0.0033, 0.8477], ["Sr", "4c", 0.18, 0.9959, 0.5122], ["Sr", "4c", 0.189, 0.9993, 0.1897], ["Co", "4c", 0.0964, 0.4959, 0.2619], ["Co", "4c", 0.0969, 0.5033, 0.9324], ["Co", "4c", 0.0977, 0.5006, 0.5973], ["O", "4c", 0.0004, 0.4997, 0.8565], ["O", "4c", 0.0828, 0.5009, 0.4272], ["O", "4c", 0.0849, 0.9996, 0.5859], ["O", "4c", 0.0858, 0.4969, 0.7427], ["O", "4c", 0.0964, 0.0014, 0.2467], ["O", "4c", 0.0969, 0.998, 0.9475], ["O", "4c", 0.1923, 0.4994, 0.032], ["O", "4c", 0.192, 0.4996, 0.3542], ["O", "4c", 0.1941, 0.4998, 0.6927]], "relaxed_in": "r²SCAN+U (U = 2.3 eV on Co)", "starting_structure": "a calculated one from the Materials Project"}, "values": {"sites": {"Sr1": {"Vzz_1e21_V_per_m2": -6.29, "asymmetry": 0.96, "isotope": "87Sr", "quadrupole_coupling_size_MHz": 46.4, "highest_NQR_line_MHz": 7.13}, "Sr2": {"Vzz_1e21_V_per_m2": 2.81, "asymmetry": 0.22, "isotope": "87Sr", "quadrupole_coupling_size_MHz": 20.7, "highest_NQR_line_MHz": 3.44}, "Sr3": {"Vzz_1e21_V_per_m2": 1.51, "asymmetry": 0.82, "isotope": "87Sr", "quadrupole_coupling_size_MHz": 11.1, "highest_NQR_line_MHz": 1.75}, "Sr4": {"Vzz_1e21_V_per_m2": -1.32, "asymmetry": 0.92, "isotope": "87Sr", "quadrupole_coupling_size_MHz": 9.76, "highest_NQR_line_MHz": 1.51}, "Sr5": {"Vzz_1e21_V_per_m2": 6.11, "asymmetry": 0.49, "isotope": "87Sr", "quadrupole_coupling_size_MHz": 45.0, "highest_NQR_line_MHz": 7.36}, "Co1": {"Vzz_1e21_V_per_m2": -9.92, "asymmetry": 0.26, "Vzz_axis": "at 64° to its shortest bond (to O)", "isotope": "59Co", "quadrupole_coupling_size_MHz": 101, "highest_NQR_line_MHz": 21.4}, "Co2": {"Vzz_1e21_V_per_m2": -11.0, "asymmetry": 0.17, "Vzz_axis": "at 68° to its shortest bond (to O)", "isotope": "59Co", "quadrupole_coupling_size_MHz": 112, "highest_NQR_line_MHz": 23.9}, "Co3": {"Vzz_1e21_V_per_m2": 10.2, "asymmetry": 0.45, "Vzz_axis": "towards a neighbouring O", "isotope": "59Co", "quadrupole_coupling_size_MHz": 103, "highest_NQR_line_MHz": 21.7}, "O1": {"Vzz_1e21_V_per_m2": 11.8, "asymmetry": 0.17, "isotope": "17O", "quadrupole_coupling_size_MHz": 7.28, "highest_NQR_line_MHz": 2.17}, "O2": {"Vzz_1e21_V_per_m2": 7.91, "asymmetry": 0.48, "isotope": "17O", "quadrupole_coupling_size_MHz": 4.89, "highest_NQR_line_MHz": 1.41}, "O3": {"Vzz_1e21_V_per_m2": 13.8, "asymmetry": 0.24, "isotope": "17O", "quadrupole_coupling_size_MHz": 8.57, "highest_NQR_line_MHz": 2.54}, "O4": {"Vzz_1e21_V_per_m2": 8.76, "asymmetry": 0.37, "isotope": "17O", "quadrupole_coupling_size_MHz": 5.42, "highest_NQR_line_MHz": 1.59}, "O5": {"Vzz_1e21_V_per_m2": 12.5, "asymmetry": 0.35, "isotope": "17O", "quadrupole_coupling_size_MHz": 7.71, "highest_NQR_line_MHz": 2.26}, "O6": {"Vzz_1e21_V_per_m2": 12.6, "asymmetry": 0.33, "isotope": "17O", "quadrupole_coupling_size_MHz": 7.78, "highest_NQR_line_MHz": 2.29}, "O7": {"Vzz_1e21_V_per_m2": 7.33, "asymmetry": 0.34, "isotope": "17O", "quadrupole_coupling_size_MHz": 4.54, "highest_NQR_line_MHz": 1.33}, "O8": {"Vzz_1e21_V_per_m2": 7.36, "asymmetry": 0.36, "isotope": "17O", "quadrupole_coupling_size_MHz": 4.55, "highest_NQR_line_MHz": 1.33}, "O9": {"Vzz_1e21_V_per_m2": 3.88, "asymmetry": 0.47, "isotope": "17O", "quadrupole_coupling_size_MHz": 2.4, "highest_NQR_line_MHz": 0.692}}}, "ground_state": {"method": "r²SCAN+U", "program": "dft", "energy_above_hull_meV_per_atom": 38, "magnetic_order": "antiferromagnetic", "kind_of_order_is_decided_in_this_method": false}, "notes_on_the_results": {"notes": ["By Löwdin's projections, Co1's d orbitals hold 7.18 electrons, and dxy + dx²−y² − (dxz + dyz)/2 − dz² is −0.51, with z along the axis of Vzz; Co2's d orbitals hold 7.18 electrons, and dxy + dx²−y² − (dxz + dyz)/2 − dz² is −0.57, with z along the axis of Vzz; Co3's d orbitals hold 6.98 electrons, and dxy + dx²−y² − (dxz + dyz)/2 − dz² is +0.66, with z along the axis of Vzz. These counts move charge from anions to cations, so they compare only between sites with like neighbours, and to about 0.03 electron. A positive imbalance makes Vzz more positive, but uneven p orbitals, which aren't counted, often outweigh it.", "At Sr1, Sr2, Sr3, Sr4, Sr5, O1, O2, O3, O4, O5, O6, O7, O8 and O9, a coarser mesh of k-points may change the gradient by up to a quarter, or by 0.04 × 10²¹ V/m² where it is small.", "Where the asymmetry is near 1, Vzz's sign and axis say little.", "The remaining notes are on the crystal's structure and ground state.", "The crystal's relaxation began in space group Immm with 33 atoms in the primitive cell, and didn't keep that symmetry.", "The crystal lies 38 meV per atom above another structure of this formula, one from the Materials Project in space group R-3c.", "The magnetic order is undecided, since the lowest states are too close to rank with confidence.", "The electrons with a U may settle in several states, and this is the lowest that a search found in this cell.", "The crystal comes out as a metal with its U, which suits insulators: a U favours moments, and an order of charges or orbitals that would open a gap can be missed."]}, "run_times": {"this_property": ["r²SCAN+U single point with electric field gradients, 2 runs (33 atoms, spin-polarised): 9.8 min (144 k-points) and 18 min (225 k-points) on 16 vCPUs (Intel Xeon).", "r²SCAN+U single point (33 atoms, 225 k-points, spin-polarised): 14 min on 16 vCPUs (AMD EPYC).", "Together these used 11 vCPU-hours."]}}